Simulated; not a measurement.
{"property": "core-level binding energies and their shifts (XPS)", "surface": "hydroxylated rutile SnO₂(110), with 4.7 terminal OH and 4.7 bridging OH per nm²", "species": "What this step leaves on the surface.", "step": "Later ligand exchange, on hydroxylated rutile SnO₂(110), with 4.7 terminal OH and 4.7 bridging OH per nm²: first GaEt₃ binds at O–H and loses Et as C₂H₆; and in this step the grafted group loses Et as C₂H₆ to another O–H", "equation": "O–H* + O–GaEt₂* → (O)₂GaEt* + C₂H₆", "notation": "A star marks what is bound to the surface. The atoms before a grafted atom count the surface's hydrogens that its ligands have taken, and it may be bonded to more. Et is ethyl.", "molecules": ["GaEt₃, triethylgallium (TEGa)", "C₂H₆, ethane"], "structure_from": "r²SCAN+rVV10 in our DFT code relaxed it, after a search with a learned potential. In that functional the step's energy is +0.21 eV, where a negative one is downhill. That doesn't show that the step occurs, and the product may have lower forms.", "series": ["Core levels after a step on several surfaces: first GaEt₃ binds at X–H and loses Et as C₂H₆; and in this step the grafted group loses Et as C₂H₆ to another X–H, changing the surface", "Core levels after a step on hydroxylated rutile SnO₂(110), with 4.7 terminal OH and 4.7 bridging OH per nm²: first GaL₃ binds at O–H and loses L as HL; and in this step the grafted group loses L as HL to another O–H, changing the ligand L", "Core levels after a step on hydroxylated rutile SnO₂(110), with 4.7 terminal OH and 4.7 bridging OH per nm²: GaEt₃ loses one Et after another, the first as it arrives from the gas, changing the number of ligands already lost"], "slab": "The slab was cut from the bulk crystal, with 4 trilayers, of which the lowest 2 are held. Water was split on it, at places that were sought with the learned potential PET-MAD and ranked in r²SCAN+rVV10. Its back has the same ending, which is held too. Here its cell has 108 O, 48 Sn, 27 H, Ga and 2 C in all, on 1.29 nm², which makes 0.78 of the added species per nm². Binding on this face changes with the number of layers. On the bare slab, split water is bound about 0.1 eV (6%) more weakly than with five or six.", "definition": "A binding energy is the energy that takes one electron out of that atom's core shell, with the other electrons relaxed and the nuclei held, as in the main line of an X-ray photoelectron spectrum (XPS). It counts from the clean face's vacuum level, with the substrate's own lines held where they are on the clean face, as spectra are aligned in practice. A measured spectrum counts from the sample's Fermi level, and so lies several eV lower, so it's the distances between the lines here, the substrate's included, that compare with one. A shift is this line less the other, so that a positive one is a higher binding energy. Its initial-state part is the change in the depth of the shell's Kohn–Sham level without a hole, and its final-state part is the rest, which is negative where the hole is better screened. Satellites, multiplets and vibrations are left out.", "method": "Plane-wave PAW DFT in VASP 6.6.1, in r²SCAN, HSE06 and PBEsol, all on that one structure, with a cutoff of 450 eV, real-space projectors, Gaussian smearing of 0.05 eV, the Γ point, and the Coulomb kernel cut off across the vacuum. The PAW files are O, Sn_d, H, Ga_d and C. Each energy is the difference of two self-consistent total energies, with and without the hole (ΔSCF). The hole is spherical and has no spin, and the rest of the core is frozen. The runs have no spin. The electron leaves the slab. Our own classical correction turns the thin slab, with a hole in every cell, into a thick solid with one hole. It treats the hole as a charge in a layered dielectric (after Komsa and Pasquarello, Phys. Rev. Lett. 110, 095505, 2013), whose permittivity is the slab's own answer to a field in r²SCAN. With a hole the bands' fillings are held, with few or no empty bands, so VASP's warnings of too few bands and of their order are expected. The energy is minimised until a step gains under 3 meV, or for at most 16 steps (twice, if those still gain over 30), in PBEsol from the ground state's orbitals, and then in each other functional from the last one's. That aims at the state which grows out of the ground state, though where the hole pulls an empty level down, electrons can drift into it. Charges are Bader's, from critic2, and count the hole's own. They're only a rough guide to a shift, since a hole makes its atom's basin swell, and the border between two atoms of one element moves easily. So a species' gain of Bader electrons overstates what the hole draws from the slab, most of all where its atom is bonded to the surface. A bond here is a distance within about 0.4 Å of the sum of two covalent radii.", "scale": "The calculation gives only differences, so each functional is made to match one measured line of each element, which no shift depends on: Ga 2p3/2 at 1116.4 eV from the Fermi level in gallium (as given by the X-Ray Data Booklet), with HSE06 made to match r²SCAN on GaMe3 gas instead; C 1s at 290.84 eV in CH4 gas (as given by Wang and Chong, 2025); O 1s at 539.9 eV in H2O gas (as given by Ozaki et al., 2016); Sn 3d5/2 at 484.9 eV from the Fermi level in white tin (as given by the X-Ray Data Booklet), with HSE06 made to match r²SCAN on SnMe4 gas instead. ", "known_errors": "Our lab check was on OH, water and small molecules on oxides, half of them on TiO₂. r²SCAN missed 14 measured shifts between two lines of one element in one sample by 0.30 eV on average, or 11% of their mean size (HSE06 by 0.31 eV and PBEsol by 0.29 eV), and by 1.1 at most, and had the right sign in 14 of the 14 of 0.2 eV or more. It missed 4 distances between lines of unlike elements by 0.34 eV on average, or 0.16% (HSE06 by 0.26 eV and PBEsol by 0.53 eV), and by 0.5 at most. That met our own marks. It had no case like this one, with such a species on this sort of substrate, so these values' errors may be larger. The scale of Ga and Sn is set in a metallic crystal, and carries over to other materials less well. On such scales r²SCAN's binding energies of gases were off from measurements by -0.1 to +0.1 eV for Sn, -1.2 to -0.3 eV for Ti, -1.1 to -0.3 eV for Cr, +0.3 to +0.4 eV for Fe and +0.2 to +0.9 eV for Co (at most 0.3%), and no other element was tested. A distance between such a line and another element's has that error too, and shifts between like compounds should be surer. On the molecules by which we chose the PAW files, r²SCAN's shifts differed on average from those of all-electron PySCF, whose whole core relaxes, by 0.04 eV for Ga (2%; 4 molecules; 0.29 eV in the final-state part alone), 0.05 eV for C (1%; 10 molecules; 0.03 eV in the final-state part alone), 0.03 eV for O (2%; 8 molecules; 0.05 eV in the final-state part alone) and 0.03 eV for Sn (1%; 5 molecules; 0.17 eV in the final-state part alone). In tests on a few insulators and semiconductors, a line moved by 0.03 eV on average and 0.16 at most with the holes twice as far apart, at the same coverage (21 holes, in PBEsol); by 0.03 eV on average and 0.10 at most with a thicker slab (9 holes, in PBEsol); by 0.01 eV on average and 0.08 at most with a finer k-mesh (15 holes, in PBEsol); by 0.03 eV on average and 0.13 at most with a cutoff of 600 eV and exact projectors (9 holes, in r²SCAN). Between our thin slabs of one compound, the distance of the substrate's own lines from each other varies by up to about 0.4 eV (0.7 in SrTiO₃). No shift of a surface species from a free molecule was checked against measurements, and such a one also has the error of the face's vacuum level. The lines are for this coverage, and include the field of the species in the other cells. In three PBEsol tests outside metals, a quarter of the coverage moved a line by 0.14 to 0.37 eV, or 14 to 27% of the species' change to the vacuum level. A line also depends on its structure: bonds 0.02 Å shorter moved one molecule's Hf 4f by 0.22 eV.", "doubts_on_the_structure": ["Each line's atom is described by its bonds in the structure that was used."], "substrate": {"about": "Its own lines are of a hole on one atom near the clean slab's middle, which is only 7 Å under its outermost atoms, moved by their initial-state shifts to the mean of that element's atoms there.", "binding_energy_eV": {"Sn 3d5/2": {"r²SCAN": 492.1, "HSE06": 492.29, "PBEsol": 491.76}, "O 1s": {"r²SCAN": 536.0, "HSE06": 536.03, "PBEsol": 535.94}}, "electronic_permittivity_in_the_slab's_middle_in_r²SCAN": 3.9, "change_of_the_vacuum_level_from_the_clean_face's_in_r²SCAN_eV": -0.27}, "lines": [{"line": "Ga 2p3/2", "atom": "Ga1", "which_is": "Ga in C2H5Ga, bonded to C, and to 4 O of the surface", "atoms_like_it_with_itself": 1, "bond_lengths_ang": {"C": [1.96], "surface O": [2.04, 2.04, 2.14, 2.17]}, "height_over_the_clean_face's_outermost_heavy_atom_ang": 0.3, "binding_energy_eV": {"r²SCAN": 1123.02, "HSE06": 1123.15, "PBEsol": 1122.76}, "shifts": [{"from": "free GaEt3's Ga bonded to 3 C", "eV": {"r²SCAN": 0.26, "HSE06": 0.39, "PBEsol": 0.09}, "initial-state_part_in_r²SCAN_eV": 0.96, "final-state_part_in_r²SCAN_eV": -0.7}], "in_r²SCAN": {"bader_charge_without_and_with_the_hole_e": [1.69, 2.0], "species'_gain_of_bader_electrons_with_the_hole": 0.43, "correction_for_the_hole's_images_already_included_eV": 3.13}}, {"line": "C 1s", "atom": "C2", "which_is": "C in C2H5Ga, bonded to 2 H, C and Ga", "atoms_like_it_with_itself": 1, "bond_lengths_ang": {"H": [1.09, 1.09], "C": [1.53], "Ga": [1.96]}, "height_over_the_clean_face's_outermost_heavy_atom_ang": 2.1, "binding_energy_eV": {"r²SCAN": 289.09, "HSE06": 289.13, "PBEsol": 289.2}, "shifts": [{"from": "free GaEt3's C bonded to 2 H, C and Ga", "eV": {"r²SCAN": -0.39, "HSE06": -0.38, "PBEsol": -0.41}, "initial-state_part_in_r²SCAN_eV": 0.69, "final-state_part_in_r²SCAN_eV": -1.08}], "in_r²SCAN": {"bader_charge_without_and_with_the_hole_e": [-0.25, -1.15], "species'_gain_of_bader_electrons_with_the_hole": 0.24, "correction_for_the_hole's_images_already_included_eV": 3.38}}, {"line": "C 1s", "atom": "C3", "which_is": "C in C2H5Ga, bonded to 3 H and C", "atoms_like_it_with_itself": 1, "bond_lengths_ang": {"H": [1.09, 1.09, 1.09], "C": [1.53]}, "height_over_the_clean_face's_outermost_heavy_atom_ang": 2.1, "binding_energy_eV": {"r²SCAN": 289.58, "HSE06": 289.59, "PBEsol": 289.56}, "shifts": [{"from": "free GaEt3's C bonded to 3 H and C", "eV": {"r²SCAN": -0.74, "HSE06": -0.74, "PBEsol": -0.78}, "initial-state_part_in_r²SCAN_eV": 0.22, "final-state_part_in_r²SCAN_eV": -0.96}], "in_r²SCAN": {"bader_charge_without_and_with_the_hole_e": [0.05, -1.07], "species'_gain_of_bader_electrons_with_the_hole": 0.14, "correction_for_the_hole's_images_already_included_eV": 3.44}}, {"line": "O 1s", "atom": "O4", "which_is": "surface O bonded to H and Sn, and to Ga of the species", "atoms_like_it_with_itself": 2, "bond_lengths_ang": {"H": [0.97], "Sn": [2.08], "species Ga": [2.04]}, "height_over_the_clean_face's_outermost_heavy_atom_ang": 0.1, "binding_energy_eV": {"r²SCAN": 537.38, "HSE06": 537.38, "PBEsol": 537.27}, "shifts": [{"from": "the substrate's own line", "eV": {"r²SCAN": 1.38, "HSE06": 1.35, "PBEsol": 1.33}, "initial-state_part_in_r²SCAN_eV": 0.37, "final-state_part_in_r²SCAN_eV": 1.01}], "in_r²SCAN": {"bader_charge_without_and_with_the_hole_e": [-1.26, null], "range_of_the_like_atoms'_initial-state_shifts_from_this_one_eV": [0.0, 0.15], "correction_for_the_hole's_images_already_included_eV": 3.08}}, {"line": "O 1s", "atom": "O5", "which_is": "surface O bonded to 2 Sn, and to Ga of the species", "atoms_like_it_with_itself": 2, "bond_lengths_ang": {"Sn": [2.04, 2.06], "species Ga": [2.17]}, "height_over_the_clean_face's_outermost_heavy_atom_ang": -0.7, "binding_energy_eV": {"r²SCAN": 535.35, "HSE06": 535.35, "PBEsol": 535.39}, "shifts": [{"from": "the substrate's own line", "eV": {"r²SCAN": -0.65, "HSE06": -0.68, "PBEsol": -0.55}, "initial-state_part_in_r²SCAN_eV": -0.65, "final-state_part_in_r²SCAN_eV": 0.0}], "in_r²SCAN": {"bader_charge_without_and_with_the_hole_e": [-1.27, -0.79], "range_of_the_like_atoms'_initial-state_shifts_from_this_one_eV": [0.0, 0.06], "correction_for_the_hole's_images_already_included_eV": 2.98}}], "agreement_of_the_functionals": {"shifts_whose_sign_they_agree_on": 4, "shifts_whose_sign_they_disagree_on": 0, "other_shifts_within_0.1_eV_of_zero_in_one_or_more": 1, "their_mean_span": "0.11 eV, or 16% of the shifts' mean size"}, "clean_face's_top_atoms'_binding_energies_in_r²SCAN_eV": ["O bonded to H and Sn, 0.0 Å deep: 536.67", "O bonded to H and 2 Sn, 0.7 Å deep: 537.29", "O bonded to 3 Sn, 1.8 Å deep: 536.32", "O bonded to 3 Sn, 2.2 Å deep: 536.01", "O bonded to 3 Sn, 3.3 Å deep: 536.24"], "structure": {"about": "In Å, with z along the outward normal. The atoms with lines are numbered, and the rest of the species and the slab's nearest atoms follow.", "cell_ang": [[11.709, 0.0, 0.0], [4.018, 10.997, 0.0], [0.0, 0.0, 28.0]], "atoms": ["Ga1 0.00 0.00 0.00", "C2 -0.45 0.56 1.82", "C3 -1.18 1.91 1.84", "O4 -0.28 -2.01 -0.20", "O5 -1.92 0.24 -0.98", "H -2.09 1.87 1.25", "H -1.45 2.19 2.87", "H -0.55 2.70 1.43", "H 0.48 0.61 2.39", "H -1.06 -0.23 2.26", "H -1.09 -2.36 0.20", "Sn -0.91 1.30 -2.40", "O 1.99 -0.43 -0.19", "Sn -3.39 -0.58 -2.17", "Sn -0.24 -2.46 -2.23", "O 0.45 1.85 -0.98", "O 0.32 -0.46 -2.34", "H 2.15 -1.29 0.23", "O -2.25 0.38 -3.61", "O 1.83 -2.61 -2.09", "O -2.28 -2.30 -2.37", "H -2.31 4.71 0.17", "O -2.07 2.96 -2.13", "O -4.63 1.07 -2.04", "O -0.79 -4.45 -2.05", "H -4.90 2.89 0.17", "O -4.36 3.57 -0.26", "Sn 2.38 -0.61 -2.24", "O -4.67 -1.65 -0.88", "O -3.11 -3.78 -0.23", "O -1.77 5.39 -0.25", "H -4.15 -2.41 -0.47"]}, "run_times": ["the ground state of a slab in VASP, in PBEsol and then r²SCAN and then HSE06, with its answer to a field (186 atoms): 5,475 s on 16 vCPUs (AMD EPYC).", "a core hole of a slab in VASP, in PBEsol and then r²SCAN and then HSE06, 5 runs (186 atoms): 3,047 to 3,868 s each on 16 vCPUs (AMD EPYC, Intel Xeon)."]}